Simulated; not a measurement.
{"case": "P in place of Ge at the interface of NiGe(001) on Ge(001)", "method": "The results below are calculated by density functional theory, and not measured. Each follows the name of its functional. The learned potential PET-MAD relaxed 308 starting structures. From its lowest and displacements of the best, r²SCAN in our DFT code (PAW, 500 eV, Gaussian smearing of 0.1 eV) relaxed 27 to 0.02 eV/Å on a shifted 3×2 k-mesh, and gave the listed sites' values on 5×4. The slab has a dipole correction. Its two ends are held, at the distance that PET-MAD's relaxation or else the clean cell gave, unless r²SCAN's stress across it was over 0.3 GPa and so reset that. HSE06, also in our DFT code, ran on the whole cell at r²SCAN's structures. Its value is its difference from r²SCAN on 2×2, added to r²SCAN's. Taking that on 2×2 with another shift instead moves the energies and shifts that are given by up to 0.03 eV. For 1 of HSE06's sites our DFT code warned that a state with a gap or unpaired electrons might lie lower, which wasn't pursued. Band edges are the bulk crystal's in the same functional, placed in the cell by the potential at its atoms. A site has spin only where a moment is given. Nothing has spin–orbit coupling.", "check_against_measurements": "This method failed its check against measurements: r²SCAN missed 14 segregation and partition energies at silicides and germanides by 0.46 eV (root mean square), against 0.28 eV for guessing zero, though nearly all of those rest on one study each and about half weren't at equilibrium. Its shifts at the lowest site missed 22 measured changes in the effective barrier, mostly at unknown densities of dopant, by 0.26 eV, against 0.29 eV for guessing no change, and had the right sign for only 11 of the 15 that were 0.1 eV or more. No measurement tested the segregation energy from the semiconductor's interior, which site is lowest, the barriers themselves, or any value in HSE06 or at the lower density.", "numerical_checks": "In 24 cases at contacts, r²SCAN single points in VASP came within 0.08 eV of our DFT code's for one segregation energy each and any shift, and a finer k-mesh moved those by up to 0.04 eV. A longer search found no lower site for that energy but for a form of Se in Si that only a dense sheet can take. A slab thinner by a fifth moved four dopants' energies at one contact by up to 0.07 eV from the semiconductor's interior and 0.13 eV from the metal's.", "limits": "This is one ordered interface at 0 K, with one dopant atom in each cell. It has no steps, dislocations, vacancies, clusters or second phases, which can dominate a real sample, and nothing tests whether so much of the dopant would dissolve.", "interface": "Calculated figures here are r²SCAN's, unless another method is named. NiGe (MnP type, space group Pnma, with a = 5.31, b = 3.45 and c = 5.80 Å before straining) is laid with its (001) face on Ge(001), and its [2 1 0] direction along the semiconductor's [0 1 0]. The semiconductor has r²SCAN's own lattice, and the contact is strained to fit it, by +1.7% along that direction and +3.8% across it, with a shear strain of 0.8%. That leaves it under a mean tension of 3.8 GPa, which a relaxed film lacks. That stress lowers a dopant's energy inside the contact by about 0.12 eV for each 5 Å³ that it adds, and does the opposite for one that shrinks the crystal. This orientation was picked because it fits a small cell, and needn't be the one in which a real film grows. The Ge ends in a plane of 5 Ge (a whole one has 6), with 1 bond between those atoms. The next plane has 1 Ni, and the one over it 1 Ge. At the interface, 1 Ni lies off the contact's own sites, and is counted with it. The bonds from the semiconductor to the contact, up to 1.2 times the sum of the covalent radii, are 7 Ge–Ni of 2.35 to 2.53 Å and 5 Ge–Ge of 2.43 to 2.80 Å. The slab has 30 Å of the semiconductor under 17 Å of the contact. The contact's far face is held on the strained crystal's sites, and is bare. Hydrogen closes every bond of the semiconductor's far face. In r²SCAN the Fermi level lies in or close to the valence band, so carriers bend the bands, by 0.06 eV between a depth of 8 Å and where the barrier is read. A test of whether the clean slab would keep a magnetic moment gave no result. The learned potential PET-MAD searched over where each crystal ends and how the two lie, with single atoms of Ni and Ge added or removed, and r²SCAN relaxed 10 of its lowest structures. The lowest of those was taken. Short anneals with that potential then found no lower arrangement of the same atoms. The search may have missed a lower structure, and kept only abrupt ones, so any mixing or further reaction of the two crystals is left out. The structure wasn't compared with a measured one.", "definitions": "The segregation energy is that of the cell with P on the lowest site found at the interface, less that with it on the lowest found in one side's interior, both in place of Ge. It is negative where the dopant prefers the interface, which reaches from about 3.7 Å under the boundary to 3.6 Å over it. The boundary is the height at which Ge, below, meets NiGe. The energies in sites count from that lowest site at the interface. Every cell is neutral and has one dopant, so in an interior too the dopants form a sheet. Its carriers can pass to the other side, 1 to 2 nm away, so that reference isn't a bulk crystal's at a set Fermi level. The shift is the doped cell's barrier for electrons less the clean cell's, from the electrostatic potential at the deep atoms of each side, so that it includes any band bending in the first 1 to 2 nm. The barrier for holes changes by as much the other way. A barrier lies between the Fermi level and a band edge of bulk Ge, and is negative where the Fermi level is in that band. P was also tried in place of Ni or as an interstitial, with DFT only where the potential put that near the lowest. Sites that replace different atoms are compared at the chemical potentials that the crystals Ge and NiGe set.", "warnings": ["HSE06 had a coarse k-mesh here, on which other contacts' shifts were up to about 0.1 eV off.", "In r²SCAN the fit leaves NiGe under a mean tension of 3.8 GPa, which can move a misfitting dopant's energy there by tenths of an eV from a relaxed film's.", "There is no value at a lower density, so how far the results are from a lone dopant's is untested.", "Some of these results are doubtful; see the notes after them."], "dopant_density_in_1e14_per_cm2": 1.03, "segregation_energy_eV": {"from the interior of Ge": {"r2SCAN": -1.11, "HSE06": -1.03}, "from the interior of NiGe": {"r2SCAN": -0.26, "HSE06": -0.29}}, "electron_barrier_shift_eV": {"r2SCAN": -0.01, "HSE06": -0.03}, "lowest_site_at_the_interface": {"relaxed_in": "r2SCAN", "place": "the sixth atomic layer of NiGe", "sort": "in place of Ge", "height_over_the_boundary_A": 3.2, "neighbours": "6 Ni at 2.19 to 2.36 Å", "replaces_atom": 156}, "partition_energy_eV": {"inside NiGe less inside Ge": {"r2SCAN": -0.85, "HSE06": -0.73}}, "barriers_eV": {"r2SCAN": {"clean": {"for electrons": 0.38, "for holes": -0.03}, "doped": {"for electrons": 0.37, "for holes": -0.02}}, "HSE06": {"clean": {"for electrons": 0.73, "for holes": 0.01}, "doped": {"for electrons": 0.7, "for holes": 0.04}}}, "sites": [{"relaxed_in": "r2SCAN", "place": "the interior of Ge", "sort": "in place of Ge", "height_over_the_boundary_A": -14.4, "neighbours": "4 Ge at 2.42 to 2.43 Å", "replaces_atom": 77, "counts_as_the_interface": false, "energy_eV": {"r2SCAN": 1.11, "HSE06": 1.03}, "raises_the_upper_ends_levels_against_the_lowers_by_eV": {"r2SCAN": 0.65}}, {"relaxed_in": "r2SCAN", "place": "the seventh atomic layer of Ge", "sort": "in place of Ge", "height_over_the_boundary_A": -8.7, "neighbours": "4 Ge at 2.41 to 2.44 Å", "replaces_atom": 81, "counts_as_the_interface": false, "energy_eV": {"r2SCAN": 0.86}, "raises_the_upper_ends_levels_against_the_lowers_by_eV": {"r2SCAN": 0.53}}, {"relaxed_in": "r2SCAN", "place": "the third atomic layer of Ge", "sort": "in place of Ge", "height_over_the_boundary_A": -3.1, "neighbours": "4 Ge at 2.36 to 2.43 Å", "replaces_atom": 124, "counts_as_the_interface": true, "energy_eV": {"r2SCAN": 0.32, "HSE06": 0.14}, "electron_barrier_shift_eV": {"r2SCAN": -0.14, "HSE06": -0.24}}, {"relaxed_in": "r2SCAN", "place": "the first atomic layer of Ge", "sort": "in place of Ge", "height_over_the_boundary_A": -0.3, "neighbours": "1 Ni at 2.24 Å and 3 Ge at 2.39 to 2.45 Å", "replaces_atom": 138, "counts_as_the_interface": true, "energy_eV": {"r2SCAN": 0.04}, "electron_barrier_shift_eV": {"r2SCAN": -0.05}}, {"relaxed_in": "r2SCAN", "place": "the third atomic layer of NiGe", "sort": "in place of Ge", "height_over_the_boundary_A": 1.4, "neighbours": "4 Ni at 2.24 to 2.28 Å and 1 Ge at 2.33 Å", "replaces_atom": 171, "counts_as_the_interface": true, "energy_eV": {"r2SCAN": 0.04, "HSE06": -0.03}, "electron_barrier_shift_eV": {"r2SCAN": -0.01, "HSE06": -0.01}}, {"relaxed_in": "r2SCAN", "place": "the sixth atomic layer of NiGe", "sort": "in place of Ge", "height_over_the_boundary_A": 3.2, "neighbours": "6 Ni at 2.19 to 2.36 Å", "replaces_atom": 156, "counts_as_the_interface": true, "energy_eV": {"r2SCAN": 0.0, "HSE06": 0.0}, "electron_barrier_shift_eV": {"r2SCAN": -0.01, "HSE06": -0.03}}, {"relaxed_in": "r2SCAN", "place": "the sixth atomic layer of NiGe", "sort": "in place of Ge", "height_over_the_boundary_A": 3.2, "neighbours": "6 Ni at 2.17 to 2.34 Å", "replaces_atom": 172, "counts_as_the_interface": true, "energy_eV": {"r2SCAN": 0.11}, "electron_barrier_shift_eV": {"r2SCAN": 0.0}}, {"relaxed_in": "r2SCAN", "place": "the interior of NiGe", "sort": "in place of Ge", "height_over_the_boundary_A": 8.8, "neighbours": "6 Ni at 2.20 to 2.39 Å", "replaces_atom": 237, "counts_as_the_interface": false, "energy_eV": {"r2SCAN": 0.26, "HSE06": 0.29}}, {"relaxed_in": "r2SCAN", "place": "the interior of NiGe", "sort": "in place of Ge", "height_over_the_boundary_A": 9.7, "neighbours": "6 Ni at 2.20 to 2.40 Å", "replaces_atom": 211, "counts_as_the_interface": false, "energy_eV": {"r2SCAN": 0.29}}], "change_in_an_electrons_potential_energy": {"about": "In r²SCAN, with the dopant on that lowest site: the median over the other atoms in slices of 4 Å, against the deep atoms of Ge.", "height_over_the_boundary_A": [-29, -26, -21, -18, -14, -10, -6, -2, 2, 6, 10, 14, 17], "eV": [0.0, 0.0, 0.0, 0.0, 0.0, -0.01, -0.01, -0.02, -0.03, -0.01, 0.01, 0.01, 0.01]}, "structures": {"about": "Cartesian positions in Å, both relaxed in r²SCAN. The doped one has the lowest site at the interface, and began from PET-MAD's relaxed structure. Atoms count from 1.", "cell": [[4.013, 8.0261, 0.0], [-8.0261, 8.0261, 0.0], [0.0, 0.0, 61.3944]], "boundary_z": 37.74, "held_atoms": [1, 2, 8, 9, 15, 16, 22, 23, 29, 30, 36, 37, 43, 44, 45, 46, 47, 48, 49, 50, 51, 52, 53, 54, 198, 199, 200, 201, 214, 215, 216, 217, 230, 231, 232, 233, 246, 247, 248, 249, 262, 263, 264, 265], "clean": ["Ge -0.010 2.310 7.882", "Ge -2.016 13.998 9.213", "Ge -6.029 7.983 10.627", "Ge -0.009 12.046 12.042", "Ge -4.022 6.026 13.460", "Ge 1.998 10.033 14.879", "Ge -2.014 4.014 16.298", "Ge -0.009 6.323 7.883", "Ge -6.029 9.985 9.212", "Ge -6.029 11.995 10.627", "Ge -4.022 8.033 12.042", "Ge -4.022 10.040 13.460", "Ge -2.015 6.020 14.878", "Ge -2.014 8.026 16.297", "Ge -0.010 10.336 7.882", "Ge 1.997 5.971 9.213", "Ge 1.997 7.983 10.627", "Ge -4.022 12.046 12.042", "Ge -4.022 14.052 13.460", "Ge -2.015 10.033 14.879", "Ge -2.014 12.040 16.298", "Ge -4.023 6.323 7.883", "Ge 1.997 9.985 9.212", "Ge -2.016 3.969 10.627", "Ge 4.004 8.033 12.042", "Ge -0.009 2.014 13.460", "Ge -2.015 14.046 14.878", "Ge -6.028 8.026 16.297", "Ge -4.023 10.336 7.882", "Ge -2.016 5.972 9.213", "Ge -2.016 7.983 10.627", "Ge -0.009 4.020 12.042", "Ge -0.009 6.026 13.460", "Ge -6.028 10.033 14.879", "Ge 1.999 4.014 16.298", "Ge -4.023 14.349 7.883", "Ge -2.016 9.985 9.213", "Ge -2.016 11.995 10.627", "Ge -0.009 8.033 12.042", "Ge -0.009 10.040 13.460", "Ge 1.998 6.020 14.878", "Ge 1.999 8.026 16.297", "H -0.009 3.816 7.617", "H -0.009 1.657 6.500", "H -0.009 5.671 6.500", "H -0.009 7.829 7.618", "H -0.009 11.842 7.617", "H -0.010 9.683 6.500", "H -4.023 7.829 7.619", "H -4.023 5.671 6.500", "H -4.023 11.842 7.617", "H -4.022 9.683 6.500", "H -4.022 13.697 6.500", "H -4.022 15.855 7.619", "Ge 4.005 8.026 17.717", "Ge -0.008 2.006 19.136", "Ge -2.013 14.047 20.558", "Ge -6.026 8.028 21.979", "Ge -0.006 12.037 23.392", "Ge -4.023 6.017 24.809", "Ge 2.003 10.033 26.246", "Ge -2.017 4.018 27.666", "Ge 4.008 8.020 29.077", "Ge -0.008 4.014 17.718", "Ge -0.007 6.021 19.138", "Ge -6.027 10.032 20.555", "Ge 2.000 4.011 21.974", "Ge -4.019 8.030 23.399", "Ge -4.017 10.037 24.821", "Ge -2.018 6.011 26.226", "Ge -2.010 8.018 27.635", "Ge -0.011 4.024 29.090", "Ge -0.007 8.026 17.716", "Ge -0.007 10.032 19.135", "Ge 2.000 6.021 20.558", "Ge 2.001 8.027 21.979", "Ge -4.018 12.037 23.392", "Ge -4.019 14.041 24.811", "Ge -2.006 10.039 26.237", "Ge -2.008 12.048 27.661", "Ge -0.006 7.999 29.053", "Ge -0.008 12.040 17.718", "Ge -4.020 6.021 19.138", "Ge 1.999 10.032 20.556", "Ge -2.013 4.013 21.973", "Ge 4.007 8.028 23.401", "Ge -0.005 2.011 24.821", "Ge -2.014 14.047 26.232", "Ge -6.029 8.028 27.648", "Ge -0.009 12.045 29.094", "Ge -4.021 8.026 17.716", "Ge -4.020 10.032 19.136", "Ge -2.013 6.022 20.557", "Ge -2.012 8.028 21.979", "Ge -0.007 4.011 23.392", "Ge -0.006 6.014 24.814", "Ge -6.025 10.042 26.243", "Ge 2.004 4.020 27.674", "Ge -4.014 8.033 29.049", "Ge -4.021 12.040 17.718", "Ge -4.020 14.047 19.138", "Ge -2.013 10.031 20.554", "Ge -2.012 12.036 21.973", "Ge -0.005 8.026 23.400", "Ge -0.001 10.035 24.819", "Ge 2.002 6.010 26.231", "Ge 2.007 8.012 27.649", "Ge -4.007 12.050 29.091", "Ge -0.029 2.004 30.486", "Ge -5.980 6.053 31.944", "Ge -6.013 8.086 33.363", "Ge -0.015 12.008 34.835", "Ge -4.318 6.027 36.215", "Ge -1.775 1.861 37.879", "Ge -0.001 6.028 30.527", "Ge -6.032 10.030 31.873", "Ge -6.010 12.011 33.302", "Ge -4.066 8.114 34.875", "Ge -3.799 10.168 36.271", "Ge -2.203 6.168 37.468", "Ge -0.026 9.993 30.462", "Ge 2.022 6.033 31.941", "Ge 2.013 8.049 33.367", "Ge -3.920 12.004 34.624", "Ge -4.042 14.004 36.000", "Ge -1.210 8.295 38.191", "Ge -4.005 6.053 30.491", "Ge 1.957 10.012 31.889", "Ge -2.095 3.999 33.280", "Ge 0.011 0.078 34.796", "Ge 0.062 2.116 36.225", "Ge -2.339 13.780 37.760", "Ge -4.012 10.023 30.482", "Ge -2.023 6.055 31.944", "Ge -2.030 8.030 33.438", "Ge -0.078 3.945 34.606", "Ge -0.122 5.911 36.032", "Ge -5.926 10.801 37.437", "Ge -3.991 14.055 30.525", "Ge -2.008 9.978 31.908", "Ge -1.925 12.002 33.270", "Ge 0.029 8.058 34.825", "Ge 0.100 10.015 36.417", "Ge 1.967 5.280 37.155", "Ni 3.095 8.634 39.692", "Ni -2.247 2.904 40.124", "Ge -6.598 7.987 39.125", "Ge 0.147 2.423 40.828", "Ni -6.157 7.175 42.435", "Ni 0.615 1.540 43.161", "Ge 3.528 7.800 41.950", "Ge -1.731 2.178 43.676", "Ni -3.094 5.468 39.695", "Ni -4.514 8.011 40.343", "Ge -0.934 4.591 39.093", "Ge -2.271 7.292 40.908", "Ni -0.583 3.901 42.495", "Ni -1.793 6.332 43.163", "Ge -2.844 4.540 41.877", "Ge -4.094 7.042 43.650", "Ni -5.825 10.209 39.711", "Ni 1.047 4.676 40.367", "Ge -3.565 9.885 39.184", "Ge -4.652 12.094 40.720", "Ni -2.970 8.851 42.465", "Ni -4.157 11.220 43.079", "Ge -5.332 9.458 41.956", "Ge 1.522 3.786 43.652", "Ni -0.166 7.017 39.842", "Ni -1.299 9.533 40.287", "Ge 2.096 6.549 39.221", "Ge 0.980 8.781 40.874", "Ni 2.642 5.521 42.463", "Ni 1.432 7.948 43.144", "Ge 0.300 6.140 42.010", "Ge -0.908 8.626 43.668", "Ni -2.519 12.136 39.567", "Ni -3.809 14.332 40.331", "Ge -0.286 11.487 39.075", "Ge -5.300 5.755 40.758", "Ni 0.206 10.371 42.417", "Ni -0.932 12.802 43.074", "Ge -2.099 11.117 41.816", "Ge -3.275 13.448 43.619", "Ni -1.884 10.416 37.726", "Ni 3.061 8.699 45.282", "Ni -2.165 3.082 45.933", "Ge -6.627 8.052 44.729", "Ge 0.183 2.424 46.475", "Ni -6.181 7.171 48.081", "Ni 3.070 8.724 50.904", "Ni -2.142 3.105 51.550", "Ni 0.638 1.543 48.737", "Ge -6.627 8.059 50.345", "Ge 3.517 7.818 47.536", "Ge -1.704 2.207 49.292", "Ge 0.184 2.464 52.121", "Ni -6.194 7.193 53.686", "Ni 0.628 1.575 54.348", "Ge 3.508 7.854 53.140", "Ge -1.709 2.236 54.894", "Ni -3.357 5.512 45.270", "Ni -4.542 7.932 45.917", "Ge -1.025 4.827 44.752", "Ge -2.215 7.261 46.469", "Ni -0.576 3.951 48.074", "Ni -3.350 5.516 50.901", "Ni -4.549 7.921 51.549", "Ni -1.767 6.363 48.730", "Ge -1.012 4.848 50.339", "Ge -2.912 4.620 47.529", "Ge -4.103 7.032 49.290", "Ge -2.223 7.279 52.121", "Ni -0.576 3.983 53.686", "Ni -1.780 6.391 54.348", "Ge -2.913 4.644 53.140", "Ge -4.117 7.052 54.894", "Ni -5.758 10.323 45.279", "Ni 1.064 4.686 45.925", "Ge -3.416 9.699 44.712", "Ge -4.613 12.070 46.474", "Ni -2.968 8.778 48.080", "Ni -5.760 10.331 50.900", "Ni 1.063 4.710 51.545", "Ni -4.176 11.183 48.739", "Ge -3.416 9.666 50.344", "Ge -5.306 9.434 47.540", "Ge 1.505 3.814 49.286", "Ge -4.633 12.093 52.121", "Ni -2.984 8.799 53.686", "Ni -4.188 11.206 54.348", "Ge -5.321 9.460 53.140", "Ge 1.501 3.841 54.894", "Ni -0.138 7.110 45.266", "Ni -1.343 9.529 45.934", "Ge 2.203 6.430 44.733", "Ge 0.986 8.853 46.480", "Ni 2.644 5.560 48.079", "Ni -0.140 7.118 50.902", "Ni -1.339 9.524 51.554", "Ni 1.440 7.960 48.741", "Ge 2.201 6.451 50.345", "Ge 0.308 6.215 47.530", "Ge -0.897 8.635 49.294", "Ge 0.986 8.884 52.121", "Ni 2.635 5.588 53.686", "Ni 1.431 7.996 54.348", "Ge 0.297 6.249 53.140", "Ge -0.906 8.657 54.894", "Ni -2.541 11.950 45.259", "Ni -3.741 14.330 45.918", "Ge -0.218 11.276 44.697", "Ge -5.419 5.657 46.475", "Ni 0.235 10.379 48.083", "Ni -2.546 11.936 50.901", "Ni -3.749 14.340 51.548", "Ni -0.966 12.791 48.741", "Ge -0.207 11.271 50.343", "Ge -2.100 11.050 47.533", "Ge -3.305 13.451 49.292", "Ge -5.433 5.674 52.121", "Ni 0.227 10.404 53.686", "Ni -0.977 12.812 54.348", "Ge -2.110 11.065 53.140", "Ge -3.314 13.473 54.894"], "doped": ["Ge -0.010 2.310 7.912", "Ge -2.016 13.998 9.243", "Ge -6.027 7.983 10.656", "Ge -0.006 12.046 12.069", "Ge -4.018 6.027 13.486", "Ge 2.002 10.034 14.904", "Ge -2.009 4.015 16.322", "Ge -0.009 6.323 7.913", "Ge -6.029 9.985 9.243", "Ge -6.027 11.996 10.656", "Ge -4.020 8.034 12.070", "Ge -4.018 10.040 13.486", "Ge -2.011 6.020 14.903", "Ge -2.009 8.027 16.321", "Ge -0.010 10.336 7.913", "Ge 1.997 5.972 9.243", "Ge 2.000 7.983 10.656", "Ge -4.019 12.046 12.070", "Ge -4.018 14.053 13.486", "Ge -2.011 10.034 14.904", "Ge -2.009 12.041 16.322", "Ge -4.023 6.323 7.913", "Ge 1.997 9.985 9.242", "Ge -2.014 3.970 10.655", "Ge 4.007 8.034 12.070", "Ge -0.005 2.014 13.486", "Ge -2.011 14.046 14.903", "Ge -6.022 8.027 16.320", "Ge -4.023 10.336 7.912", "Ge -2.016 5.972 9.243", "Ge -2.014 7.983 10.656", "Ge -0.006 4.020 12.069", "Ge -0.005 6.027 13.486", "Ge -6.024 10.034 14.904", "Ge 2.004 4.014 16.322", "Ge -4.023 14.349 7.913", "Ge -2.016 9.985 9.243", "Ge -2.014 11.996 10.656", "Ge -0.006 8.034 12.070", "Ge -0.005 10.040 13.486", "Ge 2.002 6.020 14.903", "Ge 2.004 8.027 16.320", "H -0.009 3.816 7.647", "H -0.009 1.657 6.530", "H -0.009 5.671 6.531", "H -0.009 7.829 7.649", "H -0.009 11.842 7.648", "H -0.010 9.683 6.530", "H -4.023 7.829 7.649", "H -4.023 5.671 6.530", "H -4.023 11.842 7.647", "H -4.022 9.683 6.530", "H -4.022 13.697 6.530", "H -4.022 15.855 7.649", "Ge 4.011 8.027 17.739", "Ge -0.001 2.007 19.156", "Ge -2.006 14.048 20.577", "Ge -6.018 8.029 21.996", "Ge 0.002 12.038 23.408", "Ge -4.013 6.018 24.825", "Ge 2.013 10.035 26.260", "Ge -2.006 4.018 27.680", "Ge 4.019 8.021 29.087", "Ge -0.002 4.015 17.740", "Ge 0.000 6.022 19.158", "Ge -6.020 10.033 20.574", "Ge 2.008 4.012 21.992", "Ge -4.011 8.030 23.415", "Ge -4.008 10.038 24.836", "Ge -2.008 6.012 26.241", "Ge -2.001 8.020 27.647", "Ge 0.002 4.026 29.102", "Ge -0.002 8.027 17.738", "Ge 0.000 10.033 19.156", "Ge 2.007 6.022 20.577", "Ge 2.009 8.028 21.997", "Ge -4.010 12.038 23.409", "Ge -4.010 14.042 24.827", "Ge -1.997 10.040 26.251", "Ge -1.997 12.048 27.674", "Ge 0.003 8.001 29.064", "Ge -0.002 12.041 17.740", "Ge -4.013 6.022 19.158", "Ge 2.006 10.033 20.575", "Ge -2.005 4.014 21.991", "Ge 4.015 8.029 23.417", "Ge 0.004 2.012 24.836", "Ge -2.004 14.047 26.246", "Ge -6.019 8.029 27.660", "Ge 0.002 12.045 29.106", "Ge -4.015 8.027 17.738", "Ge -4.014 10.033 19.156", "Ge -2.006 6.023 20.576", "Ge -2.004 8.029 21.997", "Ge 0.001 4.012 23.409", "Ge 0.003 6.015 24.829", "Ge -6.015 10.043 26.257", "Ge 2.015 4.021 27.686", "Ge -4.004 8.034 29.060", "Ge -4.015 12.041 17.740", "Ge -4.013 14.048 19.158", "Ge -2.006 10.032 20.574", "Ge -2.005 12.037 21.991", "Ge 0.003 8.027 23.417", "Ge 0.009 10.037 24.834", "Ge 2.012 6.012 26.245", "Ge 2.016 8.013 27.662", "Ge -3.996 12.051 29.103", "Ge -0.015 2.004 30.495", "Ge -5.966 6.056 31.952", "Ge -5.997 8.086 33.376", "Ge -0.004 12.006 34.836", "Ge -4.293 6.019 36.221", "Ge -1.763 1.883 37.890", "Ge 0.010 6.029 30.537", "Ge -6.020 10.031 31.885", "Ge -6.004 12.014 33.310", "Ge -4.047 8.113 34.886", "Ge -3.788 10.181 36.265", "Ge -2.175 6.179 37.473", "Ge -0.015 9.994 30.473", "Ge 2.033 6.035 31.950", "Ge 2.031 8.052 33.374", "Ge -3.912 12.018 34.627", "Ge -4.036 14.005 36.020", "Ge -1.238 8.338 38.164", "Ge -3.991 6.055 30.501", "Ge 1.972 10.012 31.894", "Ge -2.083 3.996 33.284", "Ge 0.027 0.076 34.808", "Ge 0.076 2.113 36.233", "Ge -2.312 13.753 37.754", "Ge -4.002 10.025 30.492", "Ge -2.010 6.056 31.954", "Ge -2.013 8.032 33.446", "Ge -0.071 3.944 34.616", "Ge -0.106 5.918 36.030", "Ge -5.914 10.807 37.445", "Ge -3.979 14.057 30.535", "Ge -1.998 9.981 31.917", "Ge -1.917 12.007 33.275", "Ge 0.049 8.066 34.829", "Ge 0.121 10.018 36.427", "Ge 1.969 5.292 37.178", "Ni 3.111 8.639 39.694", "Ni -2.244 2.918 40.140", "Ge -6.541 7.918 39.181", "Ge 0.159 2.433 40.818", "Ni -6.171 7.165 42.430", "Ni 0.624 1.537 43.147", "Ge 3.521 7.805 41.945", "Ge -1.729 2.184 43.659", "Ni -3.006 5.608 39.774", "Ni -4.377 7.992 40.349", "Ge -0.919 4.573 39.076", "P -2.267 7.315 40.962", "Ni -0.585 3.909 42.473", "Ni -1.823 6.372 43.074", "Ge -2.853 4.509 41.888", "Ge -4.125 7.040 43.663", "Ni -5.826 10.160 39.702", "Ni 1.061 4.707 40.355", "Ge -3.584 9.950 39.143", "Ge -4.653 12.069 40.727", "Ni -2.937 8.787 42.437", "Ni -4.162 11.199 43.072", "Ge -5.316 9.429 41.941", "Ge 1.518 3.784 43.642", "Ni -0.307 7.028 39.895", "Ni -1.407 9.398 40.321", "Ge 2.008 6.617 39.219", "Ge 0.964 8.787 40.849", "Ni 2.647 5.520 42.458", "Ni 1.428 7.956 43.134", "Ge 0.327 6.133 42.022", "Ge -0.896 8.643 43.685", "Ni -2.518 12.146 39.575", "Ni -3.870 14.324 40.325", "Ge -0.272 11.529 39.127", "Ge -5.296 5.761 40.745", "Ni 0.192 10.363 42.407", "Ni -0.936 12.800 43.063", "Ge -2.106 11.103 41.804", "Ge -3.280 13.435 43.609", "Ni -1.862 10.478 37.726", "Ni 3.057 8.705 45.270", "Ni -2.162 3.094 45.911", "Ge -6.633 8.053 44.727", "Ge 0.178 2.430 46.466", "Ni -6.182 7.172 48.074", "Ni 3.069 8.725 50.901", "Ni -2.144 3.104 51.547", "Ni 0.635 1.545 48.730", "Ge -6.628 8.061 50.341", "Ge 3.516 7.819 47.529", "Ge -1.707 2.208 49.289", "Ge 0.182 2.464 52.121", "Ni -6.194 7.193 53.686", "Ni 0.628 1.575 54.348", "Ge 3.508 7.854 53.140", "Ge -1.709 2.236 54.894", "Ni -3.358 5.513 45.259", "Ni -4.546 7.930 45.914", "Ge -1.039 4.858 44.713", "Ge -2.217 7.260 46.470", "Ni -0.579 3.952 48.067", "Ni -3.351 5.517 50.899", "Ni -4.552 7.923 51.545", "Ni -1.770 6.364 48.728", "Ge -1.014 4.847 50.336", "Ge -2.911 4.620 47.523", "Ge -4.106 7.033 49.288", "Ge -2.225 7.279 52.121", "Ni -0.576 3.983 53.686", "Ni -1.780 6.391 54.348", "Ge -2.913 4.644 53.140", "Ge -4.117 7.052 54.894", "Ni -5.762 10.321 45.271", "Ni 1.048 4.690 45.907", "Ge -3.416 9.687 44.700", "Ge -4.624 12.070 46.467", "Ni -2.972 8.780 48.075", "Ni -5.762 10.333 50.897", "Ni 1.062 4.711 51.541", "Ni -4.181 11.185 48.735", "Ge -3.419 9.668 50.340", "Ge -5.310 9.437 47.533", "Ge 1.501 3.815 49.283", "Ge -4.633 12.094 52.120", "Ni -2.984 8.799 53.686", "Ni -4.188 11.206 54.348", "Ge -5.321 9.460 53.140", "Ge 1.501 3.841 54.894", "Ni -0.138 7.111 45.259", "Ni -1.346 9.531 45.932", "Ge 2.199 6.431 44.724", "Ge 0.987 8.860 46.475", "Ni 2.641 5.561 48.072", "Ni -0.142 7.119 50.898", "Ni -1.341 9.526 51.549", "Ni 1.437 7.961 48.733", "Ge 2.199 6.453 50.342", "Ge 0.305 6.213 47.525", "Ge -0.900 8.636 49.291", "Ge 0.984 8.884 52.120", "Ni 2.635 5.588 53.686", "Ni 1.431 7.996 54.348", "Ge 0.297 6.249 53.140", "Ge -0.906 8.657 54.894", "Ni -2.548 11.944 45.253", "Ni -3.746 14.329 45.908", "Ge -0.223 11.280 44.693", "Ge -5.425 5.654 46.470", "Ni 0.232 10.382 48.076", "Ni -2.547 11.937 50.897", "Ni -3.751 14.342 51.543", "Ni -0.966 12.793 48.734", "Ge -0.208 11.272 50.340", "Ge -2.105 11.052 47.531", "Ge -3.308 13.453 49.288", "Ge -5.435 5.674 52.120", "Ni 0.227 10.404 53.686", "Ni -0.977 12.812 54.348", "Ge -2.110 11.065 53.140", "Ge -3.314 13.473 54.894"]}, "notes_on_the_results": {"warnings": ["In r²SCAN the Fermi level of the clean and doped cells lies at or past a band edge of Ge. Carriers then limit the shift, which depends on the method's gap and the slab's thickness.", "In HSE06 the Fermi level of the clean and doped cells lies at or past a band edge of Ge. Carriers then limit the shift, which depends on the method's gap and the slab's thickness.", "In r²SCAN a site about halfway to the interior of Ge differs from the like site there by −0.24 eV, so that reference depends on its depth or its neighbours."]}, "run_times": ["r²SCAN relaxation in our DFT code, 28 runs (265 to 266 atoms): 675 to 2,011 s each on 32 vCPUs (AMD EPYC).", "search of the dopant's sites with the learned potential PET-MAD (265 atoms): 1,908 s on 16 vCPUs (AMD EPYC).", "r²SCAN single point in our DFT code, 14 runs (2 to 265 atoms): 5 to 840 s each on 16 vCPUs (AMD EPYC, Intel Xeon).", "r²SCAN single point in our DFT code, 11 runs (265 atoms): 443 to 1,124 s each on 32 vCPUs (AMD EPYC).", "run in our DFT code that needed a larger machine, 2 runs (265 atoms): 1,010 to 1,550 s each on 32 vCPUs (AMD EPYC).", "r²SCAN single point in our DFT code, 2 runs (265 atoms): 1,115 to 1,841 s each on 60 vCPUs (Intel Xeon).", "HSE06 single point in our DFT code, 12 runs (265 atoms): 468 to 1,645 s each on 60 vCPUs (AMD EPYC, Intel Xeon).", "r²SCAN band edges of a bulk crystal in our DFT code, 2 runs (2 atoms): 6 to 7 s each on 16 vCPUs (AMD EPYC).", "HSE06 band edges of a bulk crystal in our DFT code (2 atoms): 9 s on 16 vCPUs (AMD EPYC)."]}